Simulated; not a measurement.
{"series": "Responses to fields and strains: Fluorite oxides with 2 Y on cation sites and 1 anion vacancy, in a cell of 32 formula units, as a (111) film at -3% strain", "what_changes": "the host", "about": "These values are gathered from the members' own records, and the series may have further members that aren't given here. A pair of members is compared in the methods that have both. The methods disagree on it if two put it in opposite orders, each by more than any stated margin, and it's otherwise too close to tell if one is within that margin. Signs are counted likewise. A percentage is null where the mean size is within the margin. Agreement between methods doesn't show that they're right.", "quantities": [{"quantity": "the polar phase's static permittivity normal to the film", "methods_and_checks": ["DFT, for one domain at 0 K, from structures that the learned potential PET-MAD proposed. Each functional has its own relaxations. Against measurements, the static permittivity of stress-free cells in r²SCAN+rVV10 had errors of −31 to +145% (8 values) in HfO2 and its alloys and −11 to +27% (6 values) in ZrO2 and its alloys."], "members": [{"member": "Hf0.5Zr0.5O2", "r²SCAN+rVV10": 23.5, "r²SCAN": 24.3, "PBEsol": 24.9, "LDA": 23.7}, {"member": "HfO2", "r²SCAN+rVV10": 21.6, "r²SCAN": 22.4, "PBEsol": 23.0, "LDA": 21.7}, {"member": "ZrO2", "r²SCAN+rVV10": 26.0, "r²SCAN": 27.0, "PBEsol": 27.5}], "agreement": {"margin": 0.3, "all methods": {"on_each_member's_sign": {"agree": 3, "disagree": 0}, "on_each_pair's_order": {"agree": 3, "disagree": 0}}, "r²SCAN against r²SCAN+rVV10": {"on_each_member's_sign": {"agree": 3, "disagree": 0}, "on_each_pair's_order": {"agree": 3, "disagree": 0}, "mean_difference": 0.867, "mean_absolute_difference_as_percent_of_the_mean_size": 3.7, "mean_absolute_difference_in_changes_between_members_as_percent_of_their_mean_size": 4.5}, "PBEsol against r²SCAN+rVV10": {"on_each_member's_sign": {"agree": 3, "disagree": 0}, "on_each_pair's_order": {"agree": 3, "disagree": 0}, "mean_difference": 1.43, "mean_absolute_difference_as_percent_of_the_mean_size": 6.0, "mean_absolute_difference_in_changes_between_members_as_percent_of_their_mean_size": 2.3}, "LDA against r²SCAN+rVV10": {"on_each_member's_sign": {"agree": 2, "disagree": 0}, "on_each_pair's_order": {"agree": 1, "disagree": 0}, "mean_difference": 0.15, "mean_absolute_difference_as_percent_of_the_mean_size": 0.7, "mean_absolute_difference_in_changes_between_members_as_percent_of_their_mean_size": 5.3}}}, {"quantity": "the polar phase's e33, in C/m²", "methods_and_checks": ["DFT, for one domain at 0 K, from structures that the learned potential PET-MAD proposed. Each functional has its own relaxations. Signs are for an axis along the polarisation, as counted from the fluorite structure. This quantity wasn't checked against measurements in HfO2 or ZrO2."], "members": [{"member": "Hf0.5Zr0.5O2", "r²SCAN+rVV10": -2.34, "r²SCAN": -1.95, "PBEsol": -2.2, "LDA": -2.83}, {"member": "HfO2", "r²SCAN+rVV10": -1.99, "r²SCAN": -1.7, "PBEsol": -1.89, "LDA": -2.21}, {"member": "ZrO2", "r²SCAN+rVV10": -2.88, "r²SCAN": -2.4, "PBEsol": -2.75}], "agreement": {"margin": 0.015, "all methods": {"on_each_member's_sign": {"agree": 3, "disagree": 0}, "on_each_pair's_order": {"agree": 3, "disagree": 0}}, "r²SCAN against r²SCAN+rVV10": {"on_each_member's_sign": {"agree": 3, "disagree": 0}, "on_each_pair's_order": {"agree": 3, "disagree": 0}, "mean_difference": 0.387, "mean_absolute_difference_as_percent_of_the_mean_size": 16.1, "mean_absolute_difference_in_changes_between_members_as_percent_of_their_mean_size": 21.3}, "PBEsol against r²SCAN+rVV10": {"on_each_member's_sign": {"agree": 3, "disagree": 0}, "on_each_pair's_order": {"agree": 3, "disagree": 0}, "mean_difference": 0.123, "mean_absolute_difference_as_percent_of_the_mean_size": 5.1, "mean_absolute_difference_in_changes_between_members_as_percent_of_their_mean_size": 4.5}, "LDA against r²SCAN+rVV10": {"on_each_member's_sign": {"agree": 2, "disagree": 0}, "on_each_pair's_order": {"agree": 1, "disagree": 0}, "mean_difference": -0.355, "mean_absolute_difference_as_percent_of_the_mean_size": 16.4, "mean_absolute_difference_in_changes_between_members_as_percent_of_their_mean_size": 77.1}}}, {"quantity": "the polar phase's d33 with its plane clamped, in pm/V", "methods_and_checks": ["DFT, for one domain at 0 K, from structures that the learned potential PET-MAD proposed. Each functional has its own relaxations. Signs are for an axis along the polarisation, as counted from the fluorite structure. This quantity wasn't checked against measurements in HfO2 or ZrO2."], "members": [{"member": "Hf0.5Zr0.5O2", "r²SCAN+rVV10": -4.92, "r²SCAN": -5.26, "PBEsol": -4.82, "LDA": -4.83}, {"member": "HfO2", "r²SCAN+rVV10": -3.76, "r²SCAN": -4.15, "PBEsol": -3.78, "LDA": -3.3}, {"member": "ZrO2", "r²SCAN+rVV10": -6.51, "r²SCAN": -7.07, "PBEsol": -6.51}], "agreement": {"margin": 0.05, "all methods": {"on_each_member's_sign": {"agree": 3, "disagree": 0}, "on_each_pair's_order": {"agree": 3, "disagree": 0}}, "r²SCAN against r²SCAN+rVV10": {"on_each_member's_sign": {"agree": 3, "disagree": 0}, "on_each_pair's_order": {"agree": 3, "disagree": 0}, "mean_difference": -0.43, "mean_absolute_difference_as_percent_of_the_mean_size": 8.5, "mean_absolute_difference_in_changes_between_members_as_percent_of_their_mean_size": 8.0}, "PBEsol against r²SCAN+rVV10": {"on_each_member's_sign": {"agree": 3, "disagree": 0}, "on_each_pair's_order": {"agree": 3, "disagree": 0}, "mean_difference": 0.0267, "mean_absolute_difference_as_percent_of_the_mean_size": 0.8, "mean_absolute_difference_in_changes_between_members_as_percent_of_their_mean_size": 4.4}, "LDA against r²SCAN+rVV10": {"on_each_member's_sign": {"agree": 2, "disagree": 0}, "on_each_pair's_order": {"agree": 1, "disagree": 0}, "mean_difference": 0.275, "mean_absolute_difference_as_percent_of_the_mean_size": 6.3, "mean_absolute_difference_in_changes_between_members_as_percent_of_their_mean_size": 31.9}}}, {"quantity": "the tetragonal phase's static permittivity normal to the film, with its fourfold axis at about 55° to the film's normal", "methods_and_checks": ["DFT, for one domain at 0 K, from structures that the learned potential PET-MAD proposed. Each functional has its own relaxations. Against measurements, the static permittivity of stress-free cells in r²SCAN+rVV10 had errors of −31 to +145% (8 values) in HfO2 and its alloys and −11 to +27% (6 values) in ZrO2 and its alloys."], "members": [{"member": "Hf0.5Zr0.5O2", "note": "In every method the tetragonal cell has distorted with the cell's own period, and only 4 to 69% of the Hf and Zr that could have eight bonds keep them. That can halve its permittivity.", "r²SCAN+rVV10": 18.0, "LDA": 31.8}, {"member": "HfO2", "note": "In every method the tetragonal cell has distorted with the cell's own period, and only 4 to 11% of the Hf and Zr that could have eight bonds keep them. That can halve its permittivity.", "r²SCAN+rVV10": 24.1, "r²SCAN": 20.2, "PBEsol": 20.0, "LDA": 25.1}, {"member": "ZrO2", "note": "In r²SCAN+rVV10, r²SCAN and PBEsol the tetragonal cell has distorted with the cell's own period, and only 19 to 69% of the Hf and Zr that could have eight bonds keep them. That can halve its permittivity. The other methods are in a less distorted form.", "r²SCAN+rVV10": 54.9, "r²SCAN": 27.6, "PBEsol": 29.8, "LDA": 36.5}], "agreement": {"margin": 0.3, "all methods": {"on_each_member's_sign": {"agree": 3, "disagree": 0}, "on_each_pair's_order": {"agree": 2, "disagree": 1}}, "LDA against r²SCAN+rVV10": {"on_each_member's_sign": {"agree": 3, "disagree": 0}, "on_each_pair's_order": {"agree": 2, "disagree": 1}, "mean_difference": -1.2, "mean_absolute_difference_as_percent_of_the_mean_size": 34.2, "mean_absolute_difference_in_changes_between_members_as_percent_of_their_mean_size": 87.3}, "r²SCAN against r²SCAN+rVV10": {"on_each_member's_sign": {"agree": 2, "disagree": 0}, "on_each_pair's_order": {"agree": 1, "disagree": 0}, "mean_difference": -15.6, "mean_absolute_difference_as_percent_of_the_mean_size": 39.5, "mean_absolute_difference_in_changes_between_members_as_percent_of_their_mean_size": 76.0}, "PBEsol against r²SCAN+rVV10": {"on_each_member's_sign": {"agree": 2, "disagree": 0}, "on_each_pair's_order": {"agree": 1, "disagree": 0}, "mean_difference": -14.6, "mean_absolute_difference_as_percent_of_the_mean_size": 37.0, "mean_absolute_difference_in_changes_between_members_as_percent_of_their_mean_size": 68.2}}}]}